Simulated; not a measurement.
{"formula": "SrSnS2", "space_group": "Pmn2_1", "property": "electric field gradients and quadrupole couplings", "method": {"name": "r²SCAN+rVV10", "program": "dft", "known_error": "In our tests on 74 crystals, 83 quadrupole couplings of various elements lay typically 10% from the measured ones, and within 25% four times in five, though small ones can be far off."}, "notes": ["The gradients are for atoms at rest. Vzz is the tensor's principal value of largest size. A coupling is the size of eQVzz/h, for the isotope's tabulated quadrupole moment Q (Stone, IAEA, INDC(NDS)-0833, 2021). A site's number counts its element's sites in the structure's order.", "Spin–orbit coupling is left out, which can move the gradients at and beside Sn. In our tests it moved some heavy elements' by next to nothing, and Bi's in Bi₂Se₃ by over half."], "caution": "The crystal's structure or ground state is in some doubt; see the notes after the results.", "values": {"sites": {"Sr": {"Vzz_1e21_V_per_m2": 2.27, "asymmetry": 0.6, "isotope": "87Sr", "quadrupole_coupling_size_MHz": 16.7, "highest_NQR_line_MHz": 2.71}, "Sn": {"Vzz_1e21_V_per_m2": 6.78, "asymmetry": 0.43}, "S1": {"Vzz_1e21_V_per_m2": -5.36, "asymmetry": 0.49, "Vzz_axis": "towards a neighbouring Sr", "isotope": "33S", "quadrupole_coupling_size_MHz": 9.0, "highest_NQR_line_MHz": 4.68}, "S2": {"Vzz_1e21_V_per_m2": 3.95, "asymmetry": 0.17, "Vzz_axis": "along b (along its bonds to Sn and Sr)", "isotope": "33S", "quadrupole_coupling_size_MHz": 6.62, "highest_NQR_line_MHz": 3.33}}}, "structure": {"cell": {"a": 4.156, "b": 11.853, "c": 4.254}, "sites": [["Sr", "2a", 0, 0.13, 0], ["Sn", "2a", 0, 0.6248, -0.0133], ["S", "2a", 0, 0.3798, 0.9012], ["S", "2a", 0, 0.8746, 0.0031]], "relaxed_in": "r²SCAN+rVV10", "starting_structure": "a calculated one from the Open Quantum Materials Database"}, "ground_state": {"method": "r²SCAN+rVV10", "program": "dft", "energy_above_hull_meV_per_atom": 65, "magnetic_order": "none"}, "notes_on_the_results": {"notes": ["By Löwdin's projections, S1's p orbital along the axis of Vzz holds 1.64 electrons, and the two across it 1.50 each on average; S2's p orbital along the axis of Vzz holds 1.53 electrons, and the two across it 1.64 each on average. These counts move charge from anions to cations, so they compare only between sites with like neighbours, and to about 0.03 electron. In our tests an imbalance of under 0.2 electron followed the gradient poorly.", "The remaining notes are on the crystal's structure and ground state.", "The crystal lies 65 meV per atom above another structure of this formula, one built by analogy with a form of BaSnS₂, in space group P2_1/c.", "At its size, the gap in r²SCAN+rVV10 is typically 20 to 40% too narrow, by our tests, and can be under half the real one."]}, "run_times": {"this_property": ["r²SCAN+rVV10 single point with electric field gradients (8 atoms, 196 k-points): 18 s on 4 vCPUs (AMD EPYC).", "r²SCAN+rVV10 single point (8 atoms, 196 k-points): 17 s on 4 vCPUs (AMD EPYC).", "Together these used 2.3 vCPU-minutes."]}}